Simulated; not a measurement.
{"formula": "Pt", "space_group": "Fm-3m", "property": "the elastic constants, and the bulk, shear and Young's moduli", "method": {"name": "small strains, starting from the crystal as relaxed in vdW-DF2", "program": "VASP 6.6.1", "run_in": "vdW-DF2", "as_run": ["VASP strained the relaxed crystal, in vdW-DF2."], "in_general": "The cell is strained slightly along each independent direction, its atoms are relaxed, and the elastic constants are read from the stresses, in the ground state's own method and magnetic order. The moduli are Hill's means for a dense polycrystal at 0 K. They say how a perfect crystal gives at first, and nothing of when it yields or breaks. Our DFT code, VASP or ABINIT gives the forces and stresses, and our own scripts fit the constants to them. Outside our DFT code they also relax the atoms, and they correct VASP's stress for its cutoff."}, "notes": ["VASP strained the relaxed crystal, in vdW-DF2."], "values": {"bulk_modulus_in_GPa": 172, "shear_modulus_in_GPa": 25, "Young's_modulus_in_GPa": 72}, "structure": {"cell": {"a": 4.113}, "sites": [["Pt", "4a", 0, 0, 0]], "relaxed_in": "vdW-DF2", "starting_structure": "a measured one from the Crystallography Open Database"}, "notes_on_the_results": {"notes": ["Elastic constants in GPa (atoms relaxed under strains of about 2%): C₁₁ = 202, C₁₂ = 157, C₄₄ = 27.1.", "A polycrystal, by Hill's mean: bulk modulus 172 GPa, shear modulus 25.3 GPa, Young's modulus 72.4 GPa, Poisson's ratio 0.43."]}, "run_times": {"this_calculation": ["The learned potential PET-OMat, finite-difference Hessian to precondition DFT's relaxation, 2 runs (1 atom): 1 s each on 4 vCPUs (AMD EPYC).", "VASP, vdW-DF2 relaxation in a fixed cell for the elastic constants, 2 runs (1 atom, 28×28×28 k-mesh, 1 step): 1.8 to 1.9 min each on 16 vCPUs (AMD EPYC).", "Together these used 59 vCPU-minutes."]}}